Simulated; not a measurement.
{"formula": "RbLiThS3", "space_group": "Cmcm", "property": "relaxed structure and formation energy", "method": {"name": "r²SCAN+rVV10", "program": "our DFT code"}, "notes": ["A learned potential took the relaxation's first steps, and DFT finished it. No distortion of lower symmetry was looked for, except any that an order of spins or orbitals brings, so the crystal may be unstable against one.", "The values with spin–orbit coupling rest on a further run, with no atom moved. All the others leave it out. In our tests on ThN and ThTe, the coupling raised the formation energy by 0.01 eV per atom in our DFT code, but by 0.06 and 0.03 in VASP.", "The hull is built from a list of measured and predicted phases of these elements, in the same method. Most of those were relaxed by a learned potential and then loosely by DFT, which in a few left the potential's cell as it was.", "In our tests the cohesive energies of Th to Cm missed by up to 1 eV per atom.", "A label such as S1 counts that element's sites, in the structure's order.", "The formation energy is relative to bcc Rb, bcc Li, fcc Th and orthorhombic S₈.", "Our list of phases has no other structure of this formula, so none was compared.", "Thorium has no stable isotope, so this crystal is radioactive.", "The gap in r²SCAN+rVV10 is typically 20 to 30% too narrow, by our tests."], "structure": {"cell": {"a": 4.193, "b": 14.026, "c": 10.802}, "sites": [["Rb", "4c", 0, 0.2603, 0.25], ["Li", "4c", 0, 0.5389, 0.25], ["Th", "4a", 0, 0, 0], ["S", "4c", 0, 0.9479, 0.25], ["S", "8f", 0, 0.3765, 0.5569]], "relaxed_in": "r²SCAN+rVV10", "before_relaxation": {"source": "a calculated one from the Open Quantum Materials Database", "space_group": "Cmcm", "cell": {"a": 4.206, "b": 14.358, "c": 10.816}, "sites": [["Rb", "4c", 0, 0.2596, 0.25], ["Li", "4c", 0, 0.5371, 0.25], ["Th", "4a", 0, 0, 0], ["S", "4c", 0, 0.9486, 0.25], ["S", "8f", 0, 0.3795, 0.5566]]}}, "values": {"formation_energy_eV_per_atom": -1.951, "energy_above_hull_meV_per_atom": 0, "cohesive_energy_eV_per_atom": 4.96, "band_gap_eV": 3.25, "gap_is_direct": true, "least_direct_gap_eV": 3.25, "density_g_per_cm3": 4.4, "volume_Å3_per_atom": 26.47, "magnetic_order": "none", "formation_energy_with_spin_orbit_eV_per_atom": -1.95, "band_gap_with_spin_orbit_eV": 3.24, "least_direct_gap_with_spin_orbit_eV": 3.24, "dimensions_of_bonding": 3, "is_polar": false, "nearest_neighbours_Å": {"Li–S": 2.4, "Th–S": 2.79, "Rb–S": 3.36}, "neighbours": {"Rb": "8 S (2 at 3.36, 4 at 3.53 and 2 at 3.69 Å) [1 more S at 4.38 Å]", "Li": "4 S (2 at 2.40 and 2 at 2.45 Å) [LiS₄ tetrahedron, angles 105 to 121°]", "Th": "6 S (4 at 2.79 and 2 at 2.80 Å) [ThS₆ octahedron, angles 82 to 98°]", "S1": "2 Li at 2.45 Å (117° apart), 2 Th at 2.80 Å and 2 Rb at 3.36 Å", "S2": "1 Li at 2.40 Å, 2 Th at 2.79 Å and 3 Rb (2 at 3.53 and 1 at 3.69 Å)"}, "shortest_distances_of_other_pairs_Å": {"Li–Th": 3.46, "Rb–Li": 3.75}, "lowest_mixture_of_other_formulas": [{"formula": "Rb2ThS3", "space_group": "C2/m", "share_of_atoms": 0.5, "formation_energy_eV_per_atom": -1.954, "structure_is_from": "Alexandria"}, {"formula": "Li2S", "space_group": "Fm-3m", "share_of_atoms": 0.25, "formation_energy_eV_per_atom": -1.511, "structure_is_from": "the Materials Project"}, {"formula": "ThS2", "space_group": "Pnma", "share_of_atoms": 0.25, "formation_energy_eV_per_atom": -2.329, "structure_is_from": "the Materials Project"}], "energy_above_that_mixture_meV_per_atom": -14}, "notes_on_the_results": {"notes": ["Through its 4 S, Li shares edges with 4 Th, and corners with 2 Li (Li–S–Li 117°). Through its 6 S, Th shares edges with 4 Li and 2 Th, and corners with 2 Th (Th–S–Th 150°). That count leaves out Rb.", "The relaxed crystal is itself among the listed phases, one from OQMD.", "No moments survive from a start with parallel spins.", "The band gap is direct, at the zone-boundary point k = (0, 1, 0). Here k is in the reciprocal axes of the conventional cell."], "on_the_method": {"known_error": "On compounds with a large volume per atom in our tests, it missed measured formation enthalpies by 0.06 eV per atom and volumes by 1.7% on average. Its competing phases and elements may have used any of our builds. Put on one zero, their energies agreed within 0.13 meV per atom in nine of ten, but about one magnetic run in fifty ended in another state."}}, "run_times": {"relaxation_and_ground_state": ["The learned potential PET-MAD, first guess at the structure, which DFT may not use (12 atoms): 12 s on 4 vCPUs (AMD EPYC).", "Our DFT code, r²SCAN+rVV10 single point, 3 runs (12 atoms): from 12 s (24 k-points) to 23 s (144 k-points) on 4 vCPUs (Intel Xeon), summing to 52 s.", "Our DFT code, r²SCAN+rVV10 relaxation (12 atoms, 48 k-points, 6 steps): 9 s on 16 vCPUs (Intel Xeon).", "Our DFT code, r²SCAN+rVV10 single point with band energies (12 atoms, 48 k-points, bands at 52 k-points): 12 s on 16 vCPUs (Intel Xeon).", "Our DFT code, r²SCAN+rVV10 single point with band energies, 2 runs (12 atoms, 48 k-points): 13 s (bands at 7 k-points) and 16 s (bands at 14 k-points) on 4 vCPUs (Intel Xeon).", "Our DFT code, r²SCAN+rVV10+SOC single point with band energies (12 atoms, 24 k-points, bands at 12 k-points): 13 s on 16 vCPUs (Intel Xeon).", "Together these used 15 vCPU-minutes."]}}